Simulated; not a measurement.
{"formula": "VRu2Zn", "space_group": "Cmcm", "property": "optical response and colour of a metal", "method": {"name": "r²SCAN", "program": "dft", "known_error": "In our tests on 21 metals, its reflectance near 633 nm missed the measured one by 4 percentage points in the median, but by 19 to 28 in copper, TiN and AuAl₂, and in an earlier test by 38 in VN."}, "notes": ["The spectrum is that of independent particles, without local fields or spin–orbit coupling. The free electrons' damping isn't calculated, but taken as 0.1 eV. The transitions between bands are smeared by 0.1 eV, and their lifetimes, which would smooth peaks and dips, are left out.", "A reflectance is a flat surface's at normal incidence, and the colour is that of its mirror reflection in daylight. They and ε are means over polarisations. The film is free-standing and has that mean ε, and the sunlight is AM1.5G. The sphere is far smaller than the wavelength, and a value for a range is a mean over photon energy.", "The lowest plasmon is taken as the first energy at which ε₁ rises through zero with an ε₂ under 2, or under 5 if that zero is sharp. The strongest peak of energy loss can lie far higher. Over 8 eV ε₁ often grazes zero, so the plasmon can be many eV wide, and another zero could have counted. Its energy hasn't been tested against measurement."], "caution": "The crystal's structure or ground state is in some doubt; see the notes after the results.", "structure": {"cell": {"a": 5.993, "b": 8.409, "c": 4.201}, "sites": [["V", "4c", 0, 0.1386, 0.25], ["Ru", "8g", 0.2421, 0.8795, 0.25], ["Zn", "4c", 0, 0.6258, 0.25]], "relaxed_in": "r²SCAN", "starting_structure": "a calculated one from the Alexandria database"}, "values": {"unscreened_plasma_energy_of_free_electrons_eV": 3.6, "least_unscreened_plasma_energy_over_polarisations_eV": 3.19, "polarisation_of_plasmon_and_onset": "along c", "lowest_plasmon_eV": 14.64, "interband_onset_eV": null, "reflectance_percent": {"450 nm": 67, "550 nm": 65, "633 nm": 65, "650 nm": 64}, "permittivity_at_633_nm": {"ε1": 8.9, "ε2": 47}, "interband_ε2": {"0.5 eV": 47, "0.75 eV": 39, "1 eV": 33, "1.25 eV": 36, "1.5 eV": 53, "2 eV": 47, "3 eV": 25, "5 eV": 7.8}, "colour_CIELAB": {"L*": 85, "a*": 0, "b*": -1, "C*": 1}, "sunlight_absorbed_by_an_opaque_piece_percent": 37, "daylight_through_a_10_nm_film_percent": 8, "width_of_hyperbolic_range_eV": 0.0, "absorption_of_a_small_sphere_in_water_um2_per_um3": {"400 to 700 nm": 7.2, "700 to 1350 nm": 2.3}, "mean_interband_ε2_from_800_to_2500_nm": 40}, "ground_state": {"method": "r²SCAN", "program": "dft", "energy_above_hull_meV_per_atom": 29, "magnetic_order": "none"}, "notes_on_the_results": {"notes": ["The free electrons' plasma energy is 3.60 eV (3.2 along a, 3.6 along b and 3.9 along c). The plasmon is given for light polarised along c, where the crystal conducts best. That polarisation's ε₁ first rises through zero at 0.63 eV, but with an ε₂ of 39 that is too damped to count as a plasmon. The lowest zero that is sharp, or has little loss, is the plasmon at 14.64 eV.", "Up to 8 eV, the mean ε₂ of the transitions between bands has a local peak of 52 at 1.5 eV. For light polarised along c, the ε₂ of the transitions between bands is already over 1 at 0.3 eV, the lowest energy that is looked at, so no onset is given. A clear window, in which it stays under 1 just above the plasmon, is looked for only where the plasmon lies under 5 eV.", "At 633 nm, by axis, ε is 7.6 + 54i along a, −0.29 + 46i along b and 19 + 43i along c. Depending on the polarisation, it reflects 66% along a, 66% along b and 61% along c, a contrast of 5 points.", "The absorption of a small sphere of it in water has no strong, clear peak between 0.5 and 5 eV, but rises to 57 μm² per μm³ by 5 eV. The sphere's plasmon needs ε₁ near −3.5 and a small ε₂.", "From 1.94 eV to 2.44 eV, ε₁ is negative for one polarisation and positive for another, and that is the widest of several such stretches. But to count as hyperbolic it has to be larger in size than ε₂ in both, and no such range is 0.05 eV wide. Within that stretch it comes nearest at 2.32 eV, where ε is −0.37 + 40i along a, −7.5 + 37i along b and 10 + 50i along c.", "The remaining notes are on the crystal's structure and ground state.", "Another structure of this formula, one from the Materials Project in space group Fm-3m, lies 9 meV per atom below the crystal."]}, "run_times": {"this_property": ["r²SCAN single point with independent-particle optics (8 atoms, 576 k-points, 288-point k-mesh for the optics, 122 bands, k·p interpolation between the k-points): 2.8 min on 4 vCPUs (AMD EPYC)."]}}